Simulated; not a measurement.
{"formula": "Cu13CrGe3S16", "space_group": "P-43n", "property": "orbital make-up of the electronic states", "method": {"name": "r²SCAN, with Löwdin's projections of the states", "program": "our DFT code", "known_error": "In our tests on 61 crystals, our DFT code and VASP agreed within 0.05 eV on a centre and 1 point on a share nine times in ten, but another choice of orbitals often changes a share by 10 to 60% of itself, and typically moves a centre by 0.1 eV, or by 0.3 for an early metal's d and 0.7 for a metal's p."}, "notes": ["Our DFT code projects the states on free atoms' orbitals, made orthogonal by Löwdin's method, and our own script averages over energy, so counts and shares are approximate.", "A shell's centre is the mean energy of the middle 80% of its filled states, over all its element's atoms, and its marks are the means around their 10% and 90% points. Its count includes its share of the bonds, so a formally empty shell has one too.", "Energies are from the Fermi level, and states are counted down to −12 eV, or −17 for Cr 3d, Ge 4s, Ge 4p and S 3p. A shell may have gaps between its marks, so its centre is a mean and needn't be a level. Weight in a distant band can pull a mark far out, and the centre too.", "Densities of states are of both spins, and are converged to about 5%, except beside narrow peaks and in dips. Those at the Fermi level are averaged over about 0.1 eV, so beside a steep edge they take in its tail.", "The rest of the states lies in shells that aren't named, such as most elements' outer s, or in no orbital, as between the atoms. Most metals' empty p shells aren't projected on, so their neighbours' counts and shares take in part of that weight.", "The remaining notes are on the crystal's structure and ground state.", "r²SCAN can give a metal moments that are too large, or that the real one lacks, and can choose the wrong order."], "caution": "The crystal's structure or ground state is in some doubt; see the notes after the results.", "structure": {"cell": {"a": 10.505}, "sites": [["Cu", "6c", 0.25, 0.5, 0], ["Cu", "8e", 0.251, 0.251, 0.251], ["Cu", "12f", 0.2557, 0, 0], ["Cr", "2a", 0, 0, 0], ["Ge", "6d", 0.25, 0, 0.5], ["S", "8e", 0.3795, 0.3795, 0.3795], ["S", "24i", 0.1226, 0.3734, 0.6287]], "relaxed_in": "r²SCAN", "starting_structure": "a measured one from the Crystallography Open Database"}, "values": {"filled_shells": {"Cu 3d": {"electrons_per_atom": 9.7, "centre_eV": -2.26, "lower_mark_eV": -4.3, "upper_mark_eV": -0.9}, "Cr 3d": {"electrons_per_atom": 5.2, "centre_eV": -3.06, "lower_mark_eV": -6.9, "upper_mark_eV": -0.6}, "Ge 4s": {"electrons_per_atom": 1.2, "centre_eV": -10.59, "lower_mark_eV": -15.1, "upper_mark_eV": -5.4}, "Ge 4p": {"electrons_per_atom": 2.2, "centre_eV": null, "lower_mark_eV": null, "upper_mark_eV": -2.0}, "S 3p": {"electrons_per_atom": 4.8, "centre_eV": -4.17, "lower_mark_eV": -6.3, "upper_mark_eV": -0.8}}, "states_at_the_fermi_level_per_eV_per_atom": 0.3, "mean_states_per_eV_per_atom_in_ranges_from_the_fermi_level": {"−1.5 to 0 eV": 0.92, "−0.3 to 0 eV": 0.6, "0 to 0.3 eV": 0.18, "0 to 1.5 eV": 0.22}, "shares_at_the_fermi_level_percent": {"S 3p": 45, "Cu 3d": 44, "Cr 3d": 6, "Ge 4p": 1, "the rest": 4}, "states_at_the_fermi_level_per_eV_per_atom_of_its_element": {"Cu 3d": 0.34, "Cr 3d": 0.63, "Ge 4s": 0.004, "Ge 4p": 0.028, "S 3p": 0.28}}, "ground_state": {"method": "r²SCAN", "program": "our DFT code", "energy_above_hull_meV_per_atom": 1, "magnetic_order": "ferromagnetic", "kind_of_order_is_decided_in_this_method": false}, "notes_on_the_results": {"notes": ["Part of Ge 4p lies far down, among the s bands, which pull its lower mark down to −13.8 eV, and can pull its centre too, which comes out at −6.99 eV, so neither is given as a value.", "Within 1.5 eV of the Fermi level the density of states, per eV and atom and averaged over about 0.1 eV, is highest (1.53) at the lower end of that range. Unaveraged, it is under 0.002, as in a gap or a very light band, from about +0.44 to +0.69 eV.", "The remaining notes are on the crystal's structure and ground state.", "The magnetic order is undecided, since the lowest states are too close to rank with confidence."]}, "run_times": {"this_property": ["Our DFT code, r²SCAN single point with density of states (66 atoms, 4×4×4 k-mesh, 7×7×7 k-mesh for the density of states, spin-polarised): 22 min on 16 vCPUs (AMD EPYC)."]}}